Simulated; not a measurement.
{"material": "amorphous As₂₇Ge₂₂Te₅₁", "nominal_atomic_percent": {"As": 27.0, "Ge": 22.0, "Te": 51.0}, "how_its_cells_were_made": "A learned potential (a NEP) cooled 6 melts of about 99 atoms (starting temperature 1200 K) at 0.7 K/ps, under 0.3 GPa, and another, PET-MAD, annealed them. VASP, in r²SCAN+rVV10 without spin, then relaxed each glass's atoms and volume at 0 K. The melts were cooled under a load, which was chosen to bring six trial glasses near their measured densities. So fast a quench leaves more disorder than a real glass has, and the composition may really crystallise or unmix.", "cell": "Number 6 of 6. One cell's values scatter about the glass's.", "atoms_in_the_cell": {"As": 26, "Ge": 22, "Te": 50}, "structure": {"method": "A learned potential's quench, last relaxed in r²SCAN+rVV10 by our DFT code.", "cubic_cell_side_angstrom": 14.538, "positions_angstrom": {"As": [[5.21, 14.25, 1.48], [12.35, 2.23, 6.26], [6.73, 10.9, 11.47], [3.76, 6.53, 8.91], [3.26, 8.87, 11.79], [4.88, 12.51, 14.26], [7.19, 12.5, 3.48], [0.68, 11.22, 9.75], [2.75, 6.96, 0.66], [14.44, 12.86, 12.8], [8.36, 5.22, 13.64], [12.05, 14.32, 6.54], [4.87, 14.42, 11.64], [6.38, 8.74, 0.31], [12.9, 11.51, 8.82], [6.0, 1.77, 6.57], [3.6, 10.34, 7.39], [7.3, 14.02, 11.83], [4.08, 7.48, 5.06], [7.28, 2.05, 4.45], [5.29, 1.25, 9.56], [14.07, 2.44, 8.22], [2.07, 10.44, 13.33], [4.2, 9.97, 4.98], [7.22, 12.2, 13.54], [14.46, 10.51, 12.01]], "Ge": [[11.71, 8.87, 14.47], [5.73, 12.52, 7.0], [1.89, 10.54, 4.17], [9.23, 3.33, 5.28], [5.4, 7.13, 7.2], [12.28, 9.11, 8.31], [3.01, 4.37, 7.96], [9.45, 9.34, 3.89], [12.12, 13.4, 12.12], [5.17, 6.76, 1.1], [14.34, 14.03, 5.63], [11.83, 2.64, 11.52], [8.29, 14.3, 4.92], [0.53, 9.3, 0.45], [1.88, 2.27, 4.46], [5.29, 4.83, 11.63], [12.17, 1.95, 13.88], [8.52, 7.57, 14.41], [9.82, 6.37, 7.87], [12.13, 5.31, 9.06], [5.65, 8.93, 12.5], [1.94, 4.72, 1.47]], "Te": [[4.32, 3.82, 5.77], [6.91, 6.99, 11.24], [9.65, 9.01, 8.1], [1.42, 0.74, 7.35], [13.16, 7.55, 10.16], [12.27, 5.37, 4.4], [13.14, 8.27, 5.98], [2.85, 6.4, 12.57], [11.02, 14.19, 14.38], [7.25, 10.81, 5.46], [11.14, 11.34, 10.82], [10.85, 14.02, 4.21], [0.98, 13.74, 10.54], [3.82, 1.38, 14.52], [0.13, 1.25, 14.19], [0.94, 8.42, 2.9], [4.47, 10.68, 1.61], [9.86, 8.87, 12.6], [6.15, 6.81, 3.51], [9.57, 5.99, 5.15], [7.92, 14.02, 7.53], [3.71, 2.94, 2.31], [0.95, 3.85, 13.73], [9.16, 11.38, 2.14], [7.74, 1.66, 13.2], [2.32, 12.41, 2.4], [7.27, 5.35, 7.74], [13.02, 11.01, 0.66], [7.28, 2.82, 10.39], [0.49, 4.71, 7.26], [11.31, 0.48, 10.22], [5.85, 9.42, 8.4], [14.13, 3.58, 10.69], [4.61, 14.43, 5.32], [0.49, 11.56, 6.15], [10.38, 4.74, 11.06], [11.96, 4.25, 0.6], [11.33, 2.68, 3.73], [4.46, 12.05, 10.58], [13.72, 7.28, 13.99], [3.1, 2.68, 9.97], [7.73, 0.33, 1.22], [5.97, 4.49, 14.42], [9.31, 3.95, 1.27], [10.16, 2.75, 7.66], [2.01, 8.12, 7.75], [0.04, 0.43, 3.24], [10.33, 7.61, 1.81], [11.91, 10.22, 4.45], [0.84, 4.81, 3.81]]}}, "density": {"method": "The volume that VASP's r²SCAN+rVV10 gave after the learned potential's quench.", "known_error": "It was about 4% under the measured density in 32 chalcogenide glasses and films.", "g_per_cm3": 5.36}, "thermal_conductivity": {"method": "Calculated by the harmonic theory of Allen and Feldman, in r²SCAN+rVV10 without spin, by our plane-wave PAW DFT code. That relaxed the cell's atoms again at its volume, to 0.003 eV/Å, and found its force constants by perturbation theory, at 300 eV and Γ. They were interpolated to 4×4×4 wavevectors. The long-ranged forces of the Born charges are left out in this cell, where the filled and empty levels at that k-point, which may be a defect's, lie within 0.5 eV, and the levels there are smeared by 0.05 eV. A mode's diffusivity sums its couplings to the others by the heat flux, and we gave that sum's delta function a Gaussian's standard deviation of 0.33 meV, which is four spacings of the lower half of the modes. The modes have Bose–Einstein statistics, and the structure is frozen at every temperature. Anharmonicity, the long free paths of sound waves, any electrons' heat and a film's interfaces are left out.", "known_error": "It usually reads low, and it failed its check on changes. For about 35 chalcogenide glasses and films at room temperature, it gave a median of about 0.75 of the measured value, and 0.6 to 1.15 for eight in ten. Most bulk selenides read about 0.7, as did Ge₂Sb₂Te₅, the best-measured film, while one laboratory's films and two Te-rich glasses mostly read high. It followed the changes among bulk Ge–Ga–Se glasses, but among like tellurides it did worse than assuming none. Other temperatures are unchecked, and many such glasses soften or crystallise below 600 K.", "at_300_k_w_per_m_k": 0.146, "along_x_y_and_z_at_300_k_w_per_m_k": [0.144, 0.16, 0.133], "by_temperature_w_per_m_k": {"100 K": 0.136, "150 K": 0.141, "200 K": 0.144, "250 K": 0.145, "300 K": 0.146, "400 K": 0.146, "500 K": 0.146, "600 K": 0.147}}, "run_times": ["r²SCAN+rVV10 relaxation, perturbation theory and Allen–Feldman sums in our DFT code (98 atoms): 1,030 s on 16 vCPUs (AMD EPYC)."]}